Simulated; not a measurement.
{"material": "amorphous Hf₀.₈Ba₀.₂O₁.₈ on InP", "family": "amorphous insulators on silicon, germanium and other cubic channels", "design": {"channel": "InP", "host": "Hf", "guest": "Ba", "share": 0.2, "nitrogen": 0}, "what": "one periodic stack of amorphous Hf₀.₈Ba₀.₂O₁.₈ and InP(001), with two interfaces", "formula": "Ba10Hf40In48O102P40", "method": "A stack is periodic, with two abrupt interfaces on InP(001), and has no native oxide, interlayer, hydrogen or fixed charge. Both of the channel's faces end in In. The insulator has just enough extra anions to take the electrons of the faces' cut bonds. The insulator was melted and quenched between the faces by the learned potential PET-MAD, with every mass set to 25 u, under restraints that keep the channel whole, its back bonds free of anions, the anions apart and the film unpolarised. Then r²SCAN relaxed it for up to about eight steps at one k-point, with the channel's inner planes held, and lined up the two sides by the potentials at their atoms. The insulator's edges are medians over 6 cells of the glass alone, which PET-MAD quenched and r²SCAN relaxed. They are from PBE0 with 1/ε∞ of exact exchange, in one snapshot of PET-MAD's zero-point and 300 K vibrations. The channel's edges are HSE06's at r²SCAN's lattice, with the valence edge raised as spin–orbit coupling raises r²SCAN's. The code is our DFT code, but for the channel's lattice and spin–orbit shift and the glass's ε∞, which are VASP's.", "check_against_measurements": {"summary": "This method failed its check, against internal photoemission from one group on 12 channels and photoemission from seven groups on silicon. Between channels, a change in the insulator's conduction edge over the channel's valence edge was 0.68 eV off (root mean square), where 0.5 was allowed and predicting no change gives 0.70. A change of insulator was 0.69 eV off for electrons, against 0.64, and 0.87 for holes, against 0.92. Without silica, both were about twice as far off as predicting no change. Against internal photoemission, the conduction edges of insulators other than silica lay 0.5 eV too low on silicon, on average, and 0.5 eV too high on germanium. Barriers for holes were 0.7 eV too high on average, and Al₂O₃'s and HfO₂'s on silicon 0.9 to 2.3 eV too high. Nine of the alloy channels weren't compared, SiGe among them. The channel's gap, which the barrier for electrons subtracts, is unchecked, as are the density, the permittivity and the bonds.", "properties": {}}, "caveats": ["The potential feels no long-range field, and it sets where the ions near the interface end up, and so the interface's dipole. Melting eight pairs again in r²SCAN moved their mean barriers by up to 0.7 eV, and the standard errors leave that out.", "A stack has a gap if r²SCAN gives it over 0.3 eV at its one k-point. The others are averaged in, and the mean is unsound if they are the majority.", "By our own rule, a cell is partly crystallised if its cations' strongest Bragg peak is over half a perfect crystal's. Glassy ones have 0.15 to 0.4 of it, and some lie between.", "The hybrid's gaps of these glasses can miss those of real films by about 2 eV either way. Silica's is 9.9 eV against a measured 8.9 (Afanas'ev and Stesmans, 2000)."], "this_stack": {"electron_barrier_ev": 2.645, "hole_barrier_ev": 2.183, "r2scan_gap_at_one_k_point_ev": 1.733}, "mean_of_all_stacks": {"electron_barrier_ev": 2.68, "hole_barrier_ev": 2.147, "percent_with_a_gap": 100.0}, "partly_crystallised": false, "strongest_bragg_peak_of_the_cations": 0.174, "mean_atom_of_the_channel_faces": {"bonds_to_insulator_anions": 2.438, "bonds_to_insulator_cations": 0.0, "bonds_along_the_face": 0.0, "share_with_under_four_bonds": 0.0}, "largest_force_left_ev_angstrom": 0.149, "quench_ps": 13.8, "structure_from_learned_potential": {"lattice_angstrom": [[11.81, 0.0, 0.0], [0.0, 11.81, 0.0], [0.0, 0.0, 33.683]], "sites_fractional": [["In", 0.0215, 0.0111, 0.4403], ["In", 0.2661, 0.2508, 0.4388], ["In", 0.0112, 0.5152, 0.4549], ["In", 0.2584, 0.7431, 0.4309], ["In", 0.5082, 0.0239, 0.4417], ["In", 0.7355, 0.2368, 0.4429], ["In", 0.5019, 0.4705, 0.4315], ["In", 0.7325, 0.7299, 0.4331], ["P", 0.1231, 0.3779, 0.4012], ["P", 0.379, 0.1241, 0.3921], ["P", 0.1262, 0.8738, 0.3922], ["P", 0.383, 0.6156, 0.3918], ["P", 0.6367, 0.3593, 0.3905], ["P", 0.8761, 0.1215, 0.4002], ["P", 0.6225, 0.8836, 0.398], ["P", 0.8853, 0.617, 0.3988], ["In", 0.0019, 0.2534, 0.3538], ["In", 0.2505, 0.0001, 0.3499], ["In", 0.9992, 0.7467, 0.3512], ["In", 0.2437, 0.495, 0.3516], ["In", 0.4999, 0.2477, 0.3486], ["In", 0.7522, 0.0012, 0.352], ["In", 0.502, 0.7533, 0.3509], ["In", 0.755, 0.5013, 0.3515], ["P", 0.125, 0.125, 0.3068], ["P", 0.375, 0.375, 0.3068], ["P", 0.125, 0.625, 0.3068], ["P", 0.375, 0.875, 0.3068], ["P", 0.625, 0.125, 0.3068], ["P", 0.875, 0.375, 0.3068], ["P", 0.625, 0.625, 0.3068], ["P", 0.875, 0.875, 0.3068], ["In", 0.0, 0.0, 0.263], ["In", 0.25, 0.25, 0.263], ["In", 0.0, 0.5, 0.263], ["In", 0.25, 0.75, 0.263], ["In", 0.5, 0.0, 0.263], ["In", 0.75, 0.25, 0.263], ["In", 0.5, 0.5, 0.263], ["In", 0.75, 0.75, 0.263], ["P", 0.125, 0.375, 0.2191], ["P", 0.375, 0.125, 0.2191], ["P", 0.125, 0.875, 0.2191], ["P", 0.375, 0.625, 0.2191], ["P", 0.625, 0.375, 0.2191], ["P", 0.875, 0.125, 0.2191], ["P", 0.625, 0.875, 0.2191], ["P", 0.875, 0.625, 0.2191], ["In", 0.0, 0.25, 0.1753], ["In", 0.25, 0.0, 0.1753], ["In", 0.0, 0.75, 0.1753], ["In", 0.25, 0.5, 0.1753], ["In", 0.5, 0.25, 0.1753], ["In", 0.75, 0.0, 0.1753], ["In", 0.5, 0.75, 0.1753], ["In", 0.75, 0.5, 0.1753], ["P", 0.125, 0.125, 0.1315], ["P", 0.375, 0.375, 0.1315], ["P", 0.125, 0.625, 0.1315], ["P", 0.375, 0.875, 0.1315], ["P", 0.625, 0.125, 0.1315], ["P", 0.875, 0.375, 0.1315], ["P", 0.625, 0.625, 0.1315], ["P", 0.875, 0.875, 0.1315], ["In", 0.0028, 1.0, 0.0872], ["In", 0.246, 0.2556, 0.0869], ["In", 0.9979, 0.5032, 0.0876], ["In", 0.2501, 0.7552, 0.0865], ["In", 0.4987, 0.9984, 0.0885], ["In", 0.753, 0.2499, 0.0889], ["In", 0.4984, 0.4998, 0.0903], ["In", 0.7501, 0.7519, 0.0864], ["P", 0.1221, 0.3825, 0.0439], ["P", 0.3804, 0.1282, 0.0453], ["P", 0.1331, 0.8883, 0.0388], ["P", 0.383, 0.6286, 0.0457], ["P", 0.6303, 0.3821, 0.0474], ["P", 0.8839, 0.1329, 0.0439], ["P", 0.6168, 0.8772, 0.0415], ["P", 0.8848, 0.6355, 0.0443], ["In", 0.0007, 0.2602, 0.9958], ["In", 0.2389, 0.0362, 0.9976], ["In", 0.0143, 0.7566, 0.9966], ["In", 0.2414, 0.5235, 0.0034], ["In", 0.5227, 0.2396, 0.0058], ["In", 0.7617, 0.999, 0.0052], ["In", 0.5378, 0.7114, 0.9997], ["In", 0.754, 0.5126, 0.0023], ["O", 0.2248, 0.8688, 0.9175], ["Hf", 0.2431, 0.0162, 0.8901], ["O", 0.5774, 0.2277, 0.6301], ["O", 0.9498, 0.77, 0.7312], ["O", 0.3807, 0.9756, 0.6908], ["O", 0.4146, 0.4191, 0.6312], ["Hf", 0.7964, 0.7611, 0.937], ["Hf", 0.1921, 0.565, 0.8292], ["O", 0.5772, 0.5626, 0.7846], ["O", 0.9169, 0.3345, 0.8566], ["O", 0.4149, 0.8709, 0.5711], ["O", 0.6316, 0.1371, 0.8332], ["O", 0.5331, 0.8463, 0.8169], ["O", 0.8314, 0.4169, 0.6385], ["O", 0.4632, 0.6215, 0.9539], ["Hf", 0.867, 0.2586, 0.7251], ["Hf", 0.8652, 0.9126, 0.7372], ["Hf", 0.4238, 0.259, 0.6056], ["Hf", 0.8968, 0.0676, 0.6429], ["O", 0.5251, 0.0624, 0.7675], ["O", 0.5992, 0.2922, 0.7471], ["O", 0.0788, 0.0517, 0.8998], ["O", 0.0513, 0.1285, 0.654], ["O", 0.9853, 0.5181, 0.7497], ["Hf", 0.8471, 0.7239, 0.5379], ["Hf", 0.4844, 0.4606, 0.9376], ["O", 0.2993, 0.435, 0.8572], ["Hf", 0.9678, 0.9694, 0.5399], ["Hf", 0.7619, 0.2517, 0.8415], ["O", 0.4595, 0.619, 0.5505], ["O", 0.4541, 0.2791, 0.949], ["O", 0.7058, 0.2566, 0.8976], ["O", 0.3968, 0.9707, 0.8654], ["O", 0.1395, 0.0433, 0.764], ["Hf", 0.7211, 0.3916, 0.53], ["O", 0.7307, 0.5732, 0.5437], ["O", 0.116, 0.6183, 0.9801], ["Hf", 0.0873, 0.8012, 0.888], ["O", 0.2232, 0.6835, 0.5438], ["O", 0.1829, 0.794, 0.7225], ["O", 0.9429, 0.114, 0.5088], ["Hf", 0.0049, 0.1082, 0.7921], ["Hf", 0.0072, 0.1988, 0.8868], ["O", 0.715, 0.8531, 0.7502], ["O", 0.6679, 0.1523, 0.9773], ["O", 0.9927, 0.9913, 0.5997], ["O", 0.7945, 0.1222, 0.5998], ["O", 0.7177, 0.7432, 0.4956], ["Hf", 0.481, 0.2673, 0.5121], ["O", 0.1492, 0.4093, 0.8036], ["O", 0.1728, 0.086, 0.4564], ["O", 0.8192, 0.3315, 0.4861], ["Hf", 0.4252, 0.9797, 0.8052], ["O", 0.8178, 0.8949, 0.5441], ["O", 0.3699, 0.77, 0.6584], ["Hf", 0.2608, 0.284, 0.8308], ["Hf", 0.5925, 0.6238, 0.5037], ["O", 0.4418, 0.1559, 0.5584], ["O", 0.0119, 0.545, 0.8395], ["Hf", 0.2689, 0.0354, 0.5018], ["Hf", 0.7401, 0.2763, 0.6166], ["O", 0.6968, 0.6674, 0.975], ["Hf", 0.9131, 0.4922, 0.6878], ["O", 0.4279, 0.9763, 0.4932], ["O", 0.1606, 0.0161, 0.5462], ["Ba", 0.7656, 0.9316, 0.8411], ["Ba", 0.4003, 0.7432, 0.8861], ["O", 0.0491, 0.5975, 0.6782], ["O", 0.1553, 0.6269, 0.4639], ["O", 0.3013, 0.2012, 0.8835], ["O", 0.8527, 0.866, 0.9822], ["O", 0.8152, 0.5053, 0.8056], ["O", 0.6369, 0.2521, 0.5412], ["O", 0.319, 0.1988, 0.4975], ["O", 0.8488, 0.331, 0.5662], ["O", 0.6172, 0.358, 0.8228], ["Hf", 0.102, 0.7471, 0.5061], ["O", 0.3641, 0.1465, 0.8105], ["Hf", 0.6892, 0.43, 0.7716], ["O", 0.6252, 0.5927, 0.4462], ["O", 0.8117, 0.2989, 0.785], ["O", 0.1172, 0.309, 0.9124], ["O", 0.6435, 0.4187, 0.9577], ["O", 0.8865, 0.122, 0.842], ["Hf", 0.8602, 0.6397, 0.8434], ["O", 0.4995, 0.7628, 0.7326], ["O", 0.3077, 0.43, 0.9546], ["O", 0.9842, 0.3355, 0.6937], ["Ba", 0.6159, 0.0157, 0.5595], ["O", 0.3901, 0.3727, 0.4649], ["O", 0.0501, 0.3938, 0.4993], ["O", 0.9572, 0.6439, 0.5005], ["O", 0.3584, 0.6188, 0.8204], ["O", 0.9466, 0.7835, 0.8545], ["O", 0.3166, 0.8901, 0.7747], ["O", 0.2487, 0.8393, 0.4878], ["O", 0.5076, 0.5033, 0.8829], ["Hf", 0.9696, 0.2707, 0.5293], ["O", 0.0836, 0.2284, 0.5689], ["O", 0.982, 0.7583, 0.934], ["Hf", 0.069, 0.6613, 0.7329], ["Hf", 0.7595, 0.5605, 0.6151], ["Hf", 0.3685, 0.7671, 0.5295], ["Ba", 0.5787, 0.0952, 0.6933], ["Hf", 0.6048, 0.7422, 0.78], ["O", 0.8462, 0.9409, 0.6778], ["O", 0.1659, 0.9043, 0.8419], ["Hf", 0.2662, 0.2625, 0.9383], ["O", 0.4248, 0.3746, 0.5575], ["O", 0.6023, 0.6214, 0.6228], ["O", 0.0157, 0.8929, 0.4862], ["O", 0.8769, 0.0898, 0.745], ["O", 0.8704, 0.3931, 0.9775], ["Hf", 0.4585, 0.4853, 0.8271], ["O", 0.1386, 0.6916, 0.7898], ["Hf", 0.5023, 0.509, 0.5947], ["O", 0.5517, 0.9574, 0.6332], ["O", 0.5767, 0.4426, 0.501], ["O", 0.0138, 0.7961, 0.5538], ["O", 0.1108, 0.1893, 0.8342], ["Ba", 0.0209, 0.5105, 0.9221], ["Hf", 0.3517, 0.8295, 0.7146], ["O", 0.2234, 0.9531, 0.623], ["Hf", 0.1433, 0.8778, 0.7836], ["O", 0.4007, 0.3493, 0.7969], ["O", 0.2848, 0.1866, 0.6277], ["O", 0.7027, 0.8694, 0.9109], ["O", 0.7359, 0.7249, 0.8179], ["O", 0.1635, 0.1936, 0.9817], ["O", 0.4679, 0.7261, 0.485], ["Ba", 0.5347, 0.1036, 0.9062], ["O", 0.7982, 0.1974, 0.6718], ["O", 0.9678, 0.9309, 0.7878], ["Ba", 0.0765, 0.7756, 0.6261], ["O", 0.7866, 0.4167, 0.7219], ["Ba", 0.6465, 0.782, 0.6709], ["O", 0.5838, 0.1694, 0.4684], ["Hf", 0.9692, 0.4119, 0.8007], ["Hf", 0.3876, 0.9124, 0.6293], ["Hf", 0.5243, 0.2199, 0.793], ["O", 0.8197, 0.6216, 0.8993], ["Ba", 0.2483, 0.4648, 0.5212], ["O", 0.911, 0.2058, 0.9397], ["Ba", 0.1763, 0.2129, 0.7051], ["Hf", 0.7573, 0.2806, 0.951], ["O", 0.1732, 0.6598, 0.8794], ["O", 0.7995, 0.6136, 0.6701], ["Hf", 0.1495, 0.0979, 0.6033], ["O", 0.3141, 0.0763, 0.9434], ["O", 0.8621, 0.6793, 0.5947], ["O", 0.6516, 0.4224, 0.5922], ["O", 0.0099, 0.2608, 0.7648]]}, "structure_after_r2scan": {"lattice_angstrom": [[11.81, 0.0, 0.0], [0.0, 11.81, 0.0], [0.0, 0.0, 33.683]], "sites_fractional": [["In", 0.0379, 0.0031, 0.4385], ["In", 0.2514, 0.2474, 0.4367], ["In", 0.9945, 0.5167, 0.4552], ["In", 0.2745, 0.7316, 0.4401], ["In", 0.4989, 0.028, 0.4377], ["In", 0.7336, 0.2319, 0.4429], ["In", 0.4966, 0.4701, 0.4258], ["In", 0.7206, 0.732, 0.434], ["P", 0.112, 0.3797, 0.401], ["P", 0.3705, 0.1285, 0.3897], ["P", 0.1406, 0.8612, 0.3943], ["P", 0.3755, 0.6136, 0.3891], ["P", 0.6402, 0.3566, 0.3896], ["P", 0.8797, 0.116, 0.4015], ["P", 0.6178, 0.8858, 0.3966], ["P", 0.877, 0.622, 0.3992], ["In", 0.998, 0.2502, 0.3541], ["In", 0.2476, 0.9957, 0.3498], ["In", 0.0012, 0.7482, 0.3525], ["In", 0.2372, 0.4903, 0.3513], ["In", 0.4997, 0.2478, 0.3483], ["In", 0.7537, 0.0019, 0.3522], ["In", 0.4992, 0.7516, 0.3507], ["In", 0.7547, 0.5018, 0.3514], ["P", 0.125, 0.125, 0.3068], ["P", 0.375, 0.375, 0.3068], ["P", 0.125, 0.625, 0.3068], ["P", 0.375, 0.875, 0.3068], ["P", 0.625, 0.125, 0.3068], ["P", 0.875, 0.375, 0.3068], ["P", 0.625, 0.625, 0.3068], ["P", 0.875, 0.875, 0.3068], ["In", 0.0, 0.0, 0.263], ["In", 0.25, 0.25, 0.263], ["In", 0.0, 0.5, 0.263], ["In", 0.25, 0.75, 0.263], ["In", 0.5, 0.0, 0.263], ["In", 0.75, 0.25, 0.263], ["In", 0.5, 0.5, 0.263], ["In", 0.75, 0.75, 0.263], ["P", 0.125, 0.375, 0.2191], ["P", 0.375, 0.125, 0.2191], ["P", 0.125, 0.875, 0.2191], ["P", 0.375, 0.625, 0.2191], ["P", 0.625, 0.375, 0.2191], ["P", 0.875, 0.125, 0.2191], ["P", 0.625, 0.875, 0.2191], ["P", 0.875, 0.625, 0.2191], ["In", 0.0, 0.25, 0.1753], ["In", 0.25, 0.0, 0.1753], ["In", 0.0, 0.75, 0.1753], ["In", 0.25, 0.5, 0.1753], ["In", 0.5, 0.25, 0.1753], ["In", 0.75, 0.0, 0.1753], ["In", 0.5, 0.75, 0.1753], ["In", 0.75, 0.5, 0.1753], ["P", 0.125, 0.125, 0.1315], ["P", 0.375, 0.375, 0.1315], ["P", 0.125, 0.625, 0.1315], ["P", 0.375, 0.875, 0.1315], ["P", 0.625, 0.125, 0.1315], ["P", 0.875, 0.375, 0.1315], ["P", 0.625, 0.625, 0.1315], ["P", 0.875, 0.875, 0.1315], ["In", 0.0017, 0.0003, 0.0868], ["In", 0.2443, 0.2565, 0.0866], ["In", 0.9964, 0.5045, 0.0872], ["In", 0.248, 0.7561, 0.0863], ["In", 0.4965, 0.0001, 0.0881], ["In", 0.751, 0.2507, 0.0887], ["In", 0.4959, 0.5017, 0.0901], ["In", 0.7474, 0.7533, 0.0859], ["P", 0.1161, 0.3797, 0.0428], ["P", 0.3745, 0.1267, 0.0441], ["P", 0.1284, 0.8864, 0.0377], ["P", 0.3753, 0.6249, 0.0447], ["P", 0.6236, 0.3796, 0.0471], ["P", 0.8793, 0.1311, 0.0433], ["P", 0.6104, 0.8749, 0.0408], ["P", 0.8794, 0.6343, 0.0434], ["In", 0.9906, 0.259, 0.9944], ["In", 0.2309, 0.0376, 0.9963], ["In", 0.0053, 0.7559, 0.9951], ["In", 0.2312, 0.5221, 0.0015], ["In", 0.5146, 0.2395, 0.0041], ["In", 0.7546, 0.998, 0.0049], ["In", 0.5272, 0.7087, 0.9991], ["In", 0.746, 0.5087, 0.0024], ["O", 0.2121, 0.8645, 0.9156], ["Hf", 0.2264, 0.0131, 0.8884], ["O", 0.5579, 0.2231, 0.6252], ["O", 0.9919, 0.8032, 0.7339], ["O", 0.344, 0.9775, 0.6912], ["O", 0.388, 0.4014, 0.6285], ["Hf", 0.7816, 0.7584, 0.9373], ["Hf", 0.1757, 0.5593, 0.8275], ["O", 0.558, 0.5567, 0.7833], ["O", 0.8997, 0.3307, 0.8552], ["O", 0.3766, 0.8859, 0.5688], ["O", 0.6152, 0.1308, 0.8322], ["O", 0.5082, 0.8387, 0.8118], ["O", 0.8082, 0.4183, 0.6372], ["O", 0.4542, 0.62, 0.9523], ["Hf", 0.8483, 0.2549, 0.7234], ["Hf", 0.8556, 0.9099, 0.7356], ["Hf", 0.4063, 0.2475, 0.6005], ["Hf", 0.8761, 0.0646, 0.6419], ["O", 0.5006, 0.0517, 0.7657], ["O", 0.5768, 0.2806, 0.7468], ["O", 0.0645, 0.0515, 0.9001], ["O", 0.0296, 0.1217, 0.6541], ["O", 0.9658, 0.5171, 0.7481], ["Hf", 0.8205, 0.7269, 0.5366], ["Hf", 0.4728, 0.4587, 0.9367], ["O", 0.2814, 0.4296, 0.8554], ["Hf", 0.9477, 0.9709, 0.5367], ["Hf", 0.743, 0.2489, 0.8409], ["O", 0.4412, 0.6182, 0.5521], ["O", 0.4425, 0.2753, 0.9475], ["O", 0.6895, 0.2526, 0.8973], ["O", 0.3752, 0.966, 0.8606], ["O", 0.1053, 0.0272, 0.7629], ["Hf", 0.7031, 0.3934, 0.5292], ["O", 0.7077, 0.5722, 0.5405], ["O", 0.1074, 0.618, 0.9774], ["Hf", 0.0737, 0.7939, 0.8875], ["O", 0.1934, 0.6793, 0.5486], ["O", 0.2061, 0.7154, 0.7079], ["O", 0.9238, 0.1199, 0.5093], ["Hf", 0.9793, 0.1062, 0.7922], ["Hf", 0.9907, 0.1963, 0.8859], ["O", 0.711, 0.8362, 0.7476], ["O", 0.659, 0.1498, 0.9768], ["O", 0.968, 0.993, 0.5968], ["O", 0.7757, 0.1226, 0.598], ["O", 0.6841, 0.748, 0.496], ["Hf", 0.4675, 0.275, 0.5058], ["O", 0.1313, 0.4037, 0.8019], ["O", 0.179, 0.0841, 0.4607], ["O", 0.8041, 0.337, 0.4856], ["Hf", 0.3921, 0.9668, 0.8002], ["O", 0.7961, 0.8999, 0.5393], ["O", 0.3817, 0.7845, 0.6537], ["Hf", 0.2411, 0.2782, 0.8286], ["Hf", 0.5662, 0.6209, 0.5021], ["O", 0.4096, 0.1438, 0.5502], ["O", 0.995, 0.5391, 0.8379], ["Hf", 0.2786, 0.0536, 0.51], ["Hf", 0.722, 0.2753, 0.6152], ["O", 0.6872, 0.6642, 0.9757], ["Hf", 0.8857, 0.4901, 0.6878], ["O", 0.4177, 0.9817, 0.4881], ["O", 0.1444, 0.0183, 0.5461], ["Ba", 0.7427, 0.9285, 0.8394], ["Ba", 0.3861, 0.7371, 0.8845], ["O", 0.0101, 0.603, 0.6755], ["O", 0.1426, 0.6234, 0.4662], ["O", 0.2899, 0.1971, 0.8807], ["O", 0.844, 0.8648, 0.981], ["O", 0.795, 0.5002, 0.8043], ["O", 0.6151, 0.2533, 0.5392], ["O", 0.2978, 0.2224, 0.497], ["O", 0.8284, 0.3313, 0.5657], ["O", 0.5964, 0.351, 0.822], ["Hf", 0.081, 0.7458, 0.5062], ["O", 0.3347, 0.137, 0.8046], ["Hf", 0.6682, 0.4227, 0.7713], ["O", 0.6062, 0.6, 0.4449], ["O", 0.791, 0.2928, 0.784], ["O", 0.1051, 0.3059, 0.9097], ["O", 0.6309, 0.4157, 0.9572], ["O", 0.8663, 0.1188, 0.8426], ["Hf", 0.8429, 0.6341, 0.8423], ["O", 0.4886, 0.7616, 0.7298], ["O", 0.2965, 0.4283, 0.9522], ["O", 0.957, 0.336, 0.692], ["Ba", 0.6006, 0.0207, 0.5563], ["O", 0.3858, 0.3705, 0.4584], ["O", 0.033, 0.3956, 0.4995], ["O", 0.9317, 0.6467, 0.4984], ["O", 0.3419, 0.6125, 0.8191], ["O", 0.9415, 0.7712, 0.85], ["O", 0.2777, 0.879, 0.7691], ["O", 0.2324, 0.8332, 0.4931], ["O", 0.4918, 0.499, 0.8818], ["Hf", 0.954, 0.2734, 0.5304], ["O", 0.0671, 0.2311, 0.5701], ["O", 0.9671, 0.7545, 0.9325], ["Hf", 0.0647, 0.652, 0.7289], ["Hf", 0.7318, 0.5622, 0.6159], ["Hf", 0.3376, 0.7575, 0.535], ["Ba", 0.5617, 0.1016, 0.6922], ["Hf", 0.5905, 0.7347, 0.7777], ["O", 0.8342, 0.9319, 0.6757], ["O", 0.142, 0.9028, 0.8419], ["Hf", 0.2552, 0.2608, 0.9358], ["O", 0.4104, 0.3697, 0.5546], ["O", 0.5727, 0.6137, 0.6241], ["O", 0.0007, 0.8919, 0.4845], ["O", 0.8567, 0.0829, 0.7422], ["O", 0.8609, 0.3919, 0.9757], ["Hf", 0.4402, 0.4778, 0.8263], ["O", 0.1249, 0.6853, 0.7874], ["Hf", 0.4781, 0.5002, 0.5951], ["O", 0.5263, 0.9746, 0.6305], ["O", 0.559, 0.4427, 0.4982], ["O", 0.9858, 0.7953, 0.5522], ["O", 0.0922, 0.1811, 0.8327], ["Ba", 0.0068, 0.5067, 0.921], ["Hf", 0.339, 0.8153, 0.7109], ["O", 0.1883, 0.9424, 0.6254], ["Hf", 0.1025, 0.8657, 0.7863], ["O", 0.3831, 0.3404, 0.7965], ["O", 0.281, 0.1535, 0.6235], ["O", 0.6861, 0.8645, 0.911], ["O", 0.7161, 0.7203, 0.8183], ["O", 0.1548, 0.194, 0.9796], ["O", 0.4181, 0.7025, 0.4839], ["Ba", 0.5193, 0.0956, 0.9053], ["O", 0.7751, 0.1929, 0.6703], ["O", 0.9311, 0.9326, 0.7919], ["Ba", 0.0464, 0.7721, 0.6246], ["O", 0.7606, 0.4101, 0.7212], ["Ba", 0.6206, 0.7885, 0.6664], ["O", 0.5743, 0.1726, 0.4654], ["Hf", 0.9516, 0.4084, 0.7986], ["Hf", 0.3619, 0.9315, 0.6288], ["Hf", 0.5031, 0.2081, 0.7925], ["O", 0.8062, 0.6211, 0.8986], ["Ba", 0.2325, 0.4594, 0.5181], ["O", 0.8985, 0.2041, 0.9389], ["Ba", 0.1858, 0.1442, 0.7052], ["Hf", 0.7445, 0.2786, 0.95], ["O", 0.1596, 0.6539, 0.8779], ["O", 0.7679, 0.6125, 0.6708], ["Hf", 0.1247, 0.0888, 0.602], ["O", 0.3025, 0.0724, 0.9408], ["O", 0.8214, 0.691, 0.5942], ["O", 0.6306, 0.4221, 0.5909], ["O", 0.9885, 0.2559, 0.764]]}, "definitions": "The barrier for holes is the channel's valence edge less the insulator's, and that for electrons is the insulator's conduction edge less the channel's. By our own rule, the glass's valence edge passes over one filled level for every 20 anions, which in oxides usually puts it 0.2 to 0.7 eV under the highest, and with nitrogen can put it further. Its conduction edge passes over up to as many empty levels that are spread over fewer than ten atoms.", "run_times": ["r²SCAN and HSE06 on the channel's crystal in our DFT code (8 atoms): 28 s on 16 vCPUs (AMD EPYC).", "melt, quench and vibrations of the glass with PET-MAD, 6 runs (98 atoms): 853 to 956 s each on 4 vCPUs (Intel Xeon).", "r²SCAN relaxation of the glass in our DFT code, 6 runs (98 atoms): 169 to 1,075 s each on 16 vCPUs (AMD EPYC, Intel Xeon).", "levels of the glass in our DFT code, once with HSE06 and twice with dielectric-dependent PBE0, 6 runs (98 atoms): 490 to 875 s each on 16 vCPUs (AMD EPYC, Intel Xeon).", "melt and quench of the insulator on the channel with PET-MAD, 10 runs (240 atoms): 676 to 1,256 s each on 16 vCPUs (AMD EPYC, Intel Xeon).", "r²SCAN relaxation of the stack in our DFT code, 10 runs (240 atoms): 362 to 948 s each on 16 vCPUs (AMD EPYC, Intel Xeon)."]}